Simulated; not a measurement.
{"formula": "Ni3InSn2", "space_group": "P6/mmm", "property": "relaxed structure and formation energy", "method": {"name": "r²SCAN", "program": "dft", "known_error": "On alloys and other crystals with few anions or none in our tests, it missed measured formation enthalpies by 0.05 eV per atom and volumes by 1.5% on average. Its competing phases and elements may have used any of our builds. Put on one zero, their energies agreed within 0.13 meV per atom in nine of ten, but about one magnetic run in fifty ended in another state."}, "notes": ["A learned potential took the relaxation's first steps, and DFT finished it. No distortion of lower symmetry was looked for, except any that an order of spins or orbitals brings, so the crystal may be unstable against one.", "The values with spin–orbit coupling rest on a further run, with no atom moved. All the others leave it out.", "The hull is built from a list of measured and predicted phases of these elements, in the same method. Most of those were relaxed by a learned potential and then loosely by DFT, which in a few left the potential's cell as it was.", "In our tests the cohesive energies of 22 transition metals missed by 0.4 eV per atom on average, and a compound carries its elements' errors in proportion.", "The states at the Fermi level are averaged over about 0.1 eV.", "Our list of phases has no other structure of this formula, so none was compared.", "r²SCAN puts grey tin, the reference for Sn, about 0.1 eV per atom too far below white tin, the metal (against the real difference in Mehl et al., arXiv:2010.07168). So a metal's formation energy can be about 0.1 eV too high for each Sn atom, as our fit to measured intermetallics also finds, with a wide scatter. That changes its energy above the hull only where elemental Sn is a competing phase."], "values": {"formation_energy_eV_per_atom": -0.241, "energy_above_hull_meV_per_atom": 0, "cohesive_energy_eV_per_atom": 4.05, "band_gap_eV": 0.0, "states_at_fermi_level_per_eV_per_atom": 0.33, "unenhanced_sommerfeld_coefficient_mJ_per_K2_per_mol_of_atoms": 0.78, "density_g_per_cm3": 8.6, "volume_Å3_per_atom": 17.01, "magnetic_order": "none", "formation_energy_with_spin_orbit_eV_per_atom": -0.24, "band_gap_with_spin_orbit_eV": 0.0, "states_at_fermi_level_with_spin_orbit_per_eV_per_atom": 0.33, "dimensions_of_bonding": 3, "is_polar": false, "nearest_neighbours_Å": {"Ni–Sn": 2.61, "Ni–In": 2.64}, "neighbours": {"Ni": "4 Sn at 2.61 Å, 4 Ni at 2.64 Å and 2 In at 2.64 Å", "In": "6 Ni at 2.64 Å", "Sn": "6 Ni at 2.61 Å and 3 Sn at 3.05 Å"}, "shortest_distances_of_other_pairs_Å": {"In–Sn": 3.71}, "lowest_mixture_of_other_formulas": [{"formula": "Ni2InSn", "space_group": "Pmm2", "share_of_atoms": 0.533, "formation_energy_eV_per_atom": -0.242, "structure_is_from": "our own calculations"}, {"formula": "Ni6Sn5", "space_group": "C2/c", "share_of_atoms": 0.367, "formation_energy_eV_per_atom": -0.226, "structure_is_from": "our own calculations"}, {"formula": "NiInSn", "space_group": "F-43m", "share_of_atoms": 0.1, "formation_energy_eV_per_atom": -0.198, "structure_is_from": "OQMD"}], "energy_above_that_mixture_meV_per_atom": -9}, "structure": {"cell": {"a": 5.278, "c": 4.229}, "sites": [["Ni", "3f", 0.5, 0, 0], ["In", "1a", 0, 0, 0], ["Sn", "2d", "1/3", "2/3", 0.5]], "relaxed_in": "r²SCAN", "before_relaxation": {"source": "a calculated one, made by putting other elements into a structure from the Materials Project or the Crystallography Open Database and relaxing it with the learned potential PET-OMat", "space_group": "P6/mmm", "cell": {"a": 5.33, "c": 4.267}, "sites": [["Ni", "3f", 0.5, 0, 0], ["In", "1a", 0, 0, 0], ["Sn", "2d", "1/3", "2/3", 0.5]]}}, "notes_on_the_results": {"notes": ["The formation energy is relative to ferromagnetic fcc Ni, tetragonal In and grey Sn.", "No lower state came from starting with parallel spins."]}, "run_times": {"relaxation_and_ground_state": ["The learned potential PET-OMat, first guess at the structure, which DFT may not use (6 atoms): 9 s on 4 vCPUs (Intel Xeon).", "r²SCAN single point, 5 runs (6 atoms): from 7 s (441 k-points, light settings) to 13 s (441 k-points, spin-polarised, light settings) on 4 vCPUs (Intel Xeon), summing to 53 s.", "r²SCAN relaxation (6 atoms, 441 k-points, 5 steps): 13 s on 4 vCPUs (AMD EPYC).", "r²SCAN single point with band energies (6 atoms, 576 k-points, bands at 209 k-points): 15 s on 4 vCPUs (AMD EPYC).", "r²SCAN single point with density of states (6 atoms, 252 k-points, 2,016-point k-mesh for the density of states): 11 s on 4 vCPUs (Intel Xeon 6975P-C).", "r²SCAN+SOC single point with density of states (6 atoms, 252 k-points, 2,016-point k-mesh for the density of states): 44 s on 4 vCPUs (Intel Xeon 6975P-C).", "Together these used 9.7 vCPU-minutes."]}}